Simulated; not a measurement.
{"formula": "Ca2RuGa3", "space_group": "P6_3/mmc", "property": "electric field gradients and quadrupole couplings", "method": {"name": "r²SCAN", "program": "dft", "known_error": "In our tests on 74 crystals, 83 quadrupole couplings of various elements lay typically 10% from the measured ones, and within 25% four times in five, though small ones can be far off."}, "notes": ["The gradients are for atoms at rest. Vzz is the tensor's principal value of largest size. A coupling is the size of eQVzz/h, for the isotope's tabulated quadrupole moment Q (Stone, IAEA, INDC(NDS)-0833, 2021)."], "caution": "Some of these results are doubtful; see the notes after them.", "structure": {"cell": {"a": 5.535, "c": 8.666}, "sites": [["Ca", "4f", "1/3", "2/3", 0.0502], ["Ru", "2a", 0, 0, 0], ["Ga", "6h", 0.8407, 0.6814, 0.25]], "relaxed_in": "r²SCAN", "starting_structure": "a calculated one from the Open Quantum Materials Database"}, "values": {"sites": {"Ca": {"Vzz_1e21_V_per_m2": 2.49, "asymmetry": 0.0, "isotope": "43Ca", "quadrupole_coupling_size_MHz": 2.45, "highest_NQR_line_MHz": 0.526}, "Ru": {"Vzz_1e21_V_per_m2": -4.67, "asymmetry": 0.0, "isotope": "101Ru", "quadrupole_coupling_size_MHz": 52.0, "highest_NQR_line_MHz": 15.6}, "Ga": {"Vzz_1e21_V_per_m2": -11.1, "asymmetry": 0.27, "Vzz_axis": "along c", "isotope": "69Ga", "quadrupole_coupling_size_MHz": 45.9, "highest_NQR_line_MHz": 23.2}}}, "ground_state": {"method": "r²SCAN", "program": "dft", "energy_above_hull_meV_per_atom": 0, "magnetic_order": "none"}, "notes_on_the_results": {"notes": ["By Löwdin's projections, Ga's p orbital along the axis of Vzz holds 0.94 electrons, and the two across it 0.69 each on average. These counts move charge from anions to cations, so they compare only between sites with like neighbours, and to about 0.03 electron. In our tests such counts followed large changes of a gradient, but not always those of about 10%.", "At Ca and Ru, a coarser mesh of k-points may change the gradient by up to a quarter, or by 0.04 × 10²¹ V/m² where it is small."]}, "run_times": {"this_property": ["r²SCAN single point with electric field gradients (12 atoms, 1,152 k-points): 13 s on 16 vCPUs (AMD EPYC).", "r²SCAN single point with electric field gradients (12 atoms, 486 k-points): 20 s on 4 vCPUs (AMD EPYC).", "r²SCAN single point (12 atoms, 486 k-points): 24 s on 4 vCPUs (AMD EPYC).", "Together these used 6.4 vCPU-minutes."]}}